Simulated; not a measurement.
{"formula": "C16H12ClNOS", "space_group": "P-1", "property": "refractive index and optical absorption", "method": {"name": "r²SCAN+rVV10 by independent particles, moved to HSE06's gap, without excitons, local fields, phonons or spin–orbit coupling", "program": "dft", "known_error": "In our tests on three crystals of molecules or rare-gas atoms the refractive index was 6 to 9% too high, partly because their relaxed cells are denser than the measured ones."}, "notes": ["Local fields, which are strong in a molecule or a molecular ion, would lower the index most along its bonds, and can halve the birefringence, though they hardly changed a carbonate's.", "The onsets rest on HSE06's gap, which is too narrow in such crystals, and leave out excitons, which lower a real edge and so take back much of that error, or reverse it. In our two tests, that gap lay 0.3 and 0.4 eV above the measured edge of absorption.", "Coordinates of k are in the reciprocal axes of the conventional cell.", "The remaining notes are on the crystal's structure and ground state.", "In a crystal of molecules, the gap in r²SCAN+rVV10 was typically 35 to 45% narrower than by G₀W₀ in our tests."], "structure": {"cell": {"a": 8.363, "b": 8.32, "c": 9.99, "alpha": 102.09, "beta": 95.08, "gamma": 90.2}, "sites": [["C", "2i", 0.0471, 0.1875, 0.4317], ["C", "2i", 0.0434, 0.6439, 0.3152], ["C", "2i", 0.1012, 0.2728, 0.677], ["C", "2i", 0.0969, 0.7299, 0.5614], ["C", "2i", 0.146, 0.1889, 0.5513], ["C", "2i", 0.142, 0.6445, 0.4354], ["C", "2i", 0.2019, 0.9866, 0.9154], ["C", "2i", 0.193, 0.1313, 0.0132], ["C", "2i", 0.2129, 0.5666, 0.1194], ["C", "2i", 0.2935, 0.8587, 0.947], ["C", "2i", 0.2794, 0.1493, 0.1409], ["C", "2i", 0.3669, 0.6372, 0.1932], ["C", "2i", 0.3777, 0.8706, 0.076], ["C", "2i", 0.3696, 0.0192, 0.1706], ["C", "2i", 0.4232, 0.6182, 0.319], ["C", "2i", 0.4664, 0.7252, 0.1104], ["H", "2i", 0.0212, 0.4804, 0.8826], ["H", "2i", 0.0822, 0.1219, 0.3336], ["H", "2i", 0.1377, 0.9743, 0.8146], ["H", "2i", 0.1209, 0.2318, -0.0094], ["H", "2i", 0.177, 0.2755, 0.7713], ["H", "2i", 0.1761, 0.7296, 0.6532], ["H", "2i", 0.2575, 0.1229, 0.5466], ["H", "2i", 0.3011, 0.7448, 0.8719], ["H", "2i", 0.2765, 0.2622, 0.2179], ["H", "2i", 0.4194, 0.2352, 0.8305], ["H", "2i", 0.4915, 0.6418, 0.0152], ["H", "2i", 0.4544, 0.3423, 0.6421], ["O", "2i", 0.207, 0.5146, 0.9932], ["N", "2i", 0.0791, 0.5561, 0.1852], ["S", "2i", 0.3206, 0.5309, 0.4328], ["Cl", "2i", 0.4776, 0.0479, 0.332]], "relaxed_in": "r²SCAN+rVV10", "starting_structure": "a measured one from the Crystallography Open Database"}, "values": {"refractive_index_at_long_wavelengths": 1.82, "electronic_permittivity": 3.33, "refractive_index_at_589_nm": 1.88, "refractive_index_at_589_nm_by_polarisation": {"at 37° from b": 1.66, "at 40° from a": 1.92, "at 19° from c": 2.04}, "birefringence_at_long_wavelengths": 0.34, "birefringence_at_589_nm": 0.387, "abbe_number": 20, "onset_of_direct_absorption_at_1_per_μm_eV": 3.89, "onset_above_band_gap_eV": 0.09, "onset_of_direct_absorption_at_10_per_μm_eV": 4.15, "direct_absorption_at_589_nm_per_μm": 0, "efficiency_of_an_ideal_solar_cell_0.5_μm_thick_by_direct_absorption_percent": 0.1}, "ground_state": {"method": "r²SCAN+rVV10", "program": "dft", "energy_above_hull_meV_per_atom": 241, "magnetic_order": "none"}, "notes_on_the_results": {"notes": ["Every transition is moved up by 0.85 eV, which makes the least direct gap 3.80 eV, as in HSE06. That is also its band gap.", "The transition across r²SCAN+rVV10's least direct gap, at the zone-boundary point k = (0.5, 0, 0), is forbidden or nearly so: its Kane energy 2|p|²/m is under 0.01 eV. The first transition at that point whose mean Kane energy is 1 eV or more lies 1.13 eV higher.", "Some polarisation reaches 1 per μm at 3.88 eV, and each has done so by 4.24 eV. But they don't all reach it at once until 4.43 eV.", "Up to 11 eV, the mean ε₂, smoothed by 0.1 eV, has 5 peaks, of which the lowest in energy and the most prominent are 0.71 at 4.1 eV, 2.7 at 4.9 eV, 5.1 at 6.0 eV and 1.5 at 8.3 eV.", "The remaining notes are on the crystal's structure and ground state.", "Its volume ends 7% smaller than in the measured structure from which it began. The calculation leaves out thermal and zero-point expansion."]}, "run_times": {"this_property": ["HSE06 single point with band energies (64 atoms, 18 k-points, bands at 7 k-points): 93 s on 32 vCPUs (Intel Xeon).", "r²SCAN+rVV10 single point with independent-particle optics (64 atoms, 32 k-points, 8-point k-mesh for the optics, 260 bands, k·p interpolation between the k-points): 87 s on 16 vCPUs (Intel Xeon).", "r²SCAN+rVV10 single point with independent-particle optics (64 atoms, 32 k-points, 1 k-point for the optics, 91 empty bands): 72 s on 16 vCPUs (Intel Xeon).", "Together these used 92 vCPU-minutes."]}}